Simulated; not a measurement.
{"formula": "TiPt4Zn3", "space_group": "Pmma", "property": "Bader charges", "method": {"name": "r²SCAN, with Bader's analysis of the density", "program": "our DFT code", "known_error": "In our tests on over 100 crystals, our DFT code's and VASP's mean charges of an element differed by 0.01 e in the median, and by about 0.3 e at most, in perchlorates, where our DFT code's match a calculation with all the electrons."}, "notes": ["Sites are numbered by element in the order of the structure's list, and are given only where an element's atoms differ by 0.05 e or more.", "A Bader charge is not an oxidation state: in a salt it's usually smaller, and in an alloy it also counts how the atoms share the space.", "Our own script averages the atoms' charges, and gives any maximum of the density on a bond between two like atoms of a non-metal or metalloid to those atoms.", "Electrons between the atoms, as in an electride, count as an atom's unless the density has a maximum there.", "The values leave out spin–orbit coupling."], "values": {"mean_charges_e": {"Ti": 1.64, "Pt": -0.86, "Zn": 0.61}, "charges_of_unlike_sites_e": {"Zn1": 0.52, "Zn2": 0.62, "Zn3": 0.68}, "mean_basin_volumes_Å3": {"Ti": 8.9, "Pt": 19.0, "Zn": 10.4}}, "structure": {"cell": {"a": 8.975, "b": 5.642, "c": 4.582}, "sites": [["Ti", "2a", 0, 0, 0], ["Pt", "4h", 0, 0.252, 0.5], ["Pt", "4k", 0.25, 0.253, 0.0933], ["Zn", "2b", 0, 0.5, 0], ["Zn", "2e", 0.25, 0, 0.5919], ["Zn", "2f", 0.25, 0.5, 0.5934]], "relaxed_in": "r²SCAN", "starting_structure": "a calculated one from the Alexandria database"}, "ground_state": {"method": "r²SCAN", "program": "our DFT code", "energy_above_hull_meV_per_atom": 12, "magnetic_order": "none"}, "run_times": {"this_property": ["Our DFT code, r²SCAN single point with Bader charges (16 atoms, 392 k-points): 20 s on 16 vCPUs (AMD EPYC)."]}}